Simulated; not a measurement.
{"formula": "Pt8Cu2In", "space_group": "C2/m", "property": "relaxed structure and formation energy", "method": {"name": "r²SCAN", "program": "our DFT code", "known_error": "On alloys and other crystals with few anions or none in our tests, it missed measured formation enthalpies by 0.05 eV per atom and volumes by 1.5% on average. Its competing phases and elements may have used any of our builds. Put on one zero, their energies agreed within 0.13 meV per atom in nine of ten, but about one magnetic run in fifty ended in another state."}, "notes": ["A learned potential took the relaxation's first steps, and DFT finished it. No distortion of lower symmetry was looked for, except any that an order of spins or orbitals brings, so the crystal may be unstable against one.", "The values with spin–orbit coupling rest on a further run, with no atom moved. All the others leave it out. In our tests on six compounds, our DFT code and VASP differed by 0.01 eV per atom on average in the coupling's effect on the formation energy.", "The hull is built from a list of measured and predicted phases of these elements, in the same method. Most of those were relaxed by a learned potential and then loosely by DFT, which in a few left the potential's cell as it was.", "In our tests the cohesive energies of 22 transition metals missed by 0.4 eV per atom on average, and a compound carries its elements' errors in proportion.", "The states at the Fermi level are averaged over about 0.1 eV.", "A label such as Pt1 counts that element's sites, in the structure's order.", "The formation energy is relative to fcc Pt, fcc Cu and tetragonal In.", "Our list of phases has no other structure of this formula, so none was compared."], "structure": {"cell": {"a": 14.114, "b": 3.922, "c": 6.209, "beta": 105.7}, "sites": [["Pt", "4i", 0.0975, 0, 0.4564], ["Pt", "4i", 0.1835, 0, 0.9152], ["Pt", "4i", 0.3578, 0, 0.8029], ["Pt", "4i", 0.4503, 0, 0.2791], ["Cu", "4i", 0.2726, 0, 0.3634], ["In", "2a", 0, 0, 0]], "relaxed_in": "r²SCAN", "before_relaxation": {"source": "a calculated one from the Alexandria database", "space_group": "C2/m", "cell": {"a": 14.233, "b": 3.969, "c": 6.264, "beta": 105.67}, "sites": [["Pt", "4i", 0.0972, 0, 0.4575], ["Pt", "4i", 0.1839, 0, 0.9138], ["Pt", "4i", 0.3585, 0, 0.8041], ["Pt", "4i", 0.4506, 0, 0.2785], ["Cu", "4i", 0.2724, 0, 0.3635], ["In", "2a", 0, 0, 0]]}}, "values": {"formation_energy_eV_per_atom": -0.204, "energy_above_hull_meV_per_atom": 47, "cohesive_energy_eV_per_atom": 5.26, "band_gap_eV": 0.0, "states_at_fermi_level_per_eV_per_atom": 0.7, "unenhanced_sommerfeld_coefficient_mJ_per_K2_per_mol_of_atoms": 1.65, "density_g_per_cm3": 18.09, "volume_Å3_per_atom": 15.04, "magnetic_order": "none", "formation_energy_with_spin_orbit_eV_per_atom": -0.186, "band_gap_with_spin_orbit_eV": 0.0, "states_at_fermi_level_with_spin_orbit_per_eV_per_atom": 0.76, "dimensions_of_bonding": 3, "is_polar": false, "nearest_neighbours_Å": {"Pt–Cu": 2.67, "Pt–Pt": 2.72, "Pt–In": 2.78}, "neighbours": {"Pt1": "3 Cu (1 at 2.69 and 2 at 2.71 Å), 8 Pt at 2.72 to 2.95 Å and 1 In at 2.80 Å [cuboctahedron]", "Pt2": "8 Pt at 2.72 to 2.79 Å, 3 Cu (1 at 2.73 and 2 at 2.79 Å) and 1 In at 2.78 Å [cuboctahedron]", "Pt3": "3 Cu (1 at 2.67 and 2 at 2.70 Å), 7 Pt at 2.72 to 2.89 Å and 2 In at 2.84 Å [cuboctahedron]", "Pt4": "1 Cu at 2.70 Å, 9 Pt at 2.72 to 2.89 Å and 2 In at 2.83 Å [cuboctahedron]", "Cu": "10 Pt at 2.67 to 2.79 Å and 2 Cu at 2.78 Å [cuboctahedron]", "In": "12 Pt at 2.78 to 2.84 Å [cuboctahedron]"}, "shortest_distances_of_other_pairs_Å": {"Cu–In": 3.9, "In–In": 3.92}, "lowest_mixture_of_other_formulas": [{"formula": "Pt3Cu", "space_group": "Cmmm", "share_of_atoms": 0.545, "formation_energy_eV_per_atom": -0.141, "structure_is_from": "Alexandria"}, {"formula": "Pt3In", "space_group": "Pm-3m", "share_of_atoms": 0.364, "formation_energy_eV_per_atom": -0.433, "structure_is_from": "the Materials Project"}, {"formula": "PtCu", "space_group": "R-3m", "share_of_atoms": 0.091, "formation_energy_eV_per_atom": -0.184, "structure_is_from": "the Materials Project"}], "energy_above_that_mixture_meV_per_atom": 47}, "notes_on_the_results": {"notes": ["No lower state came from starting with parallel or opposed spins."]}, "run_times": {"relaxation_and_ground_state": ["The learned potential PET-MAD, first guess at the structure, which DFT may not use (11 atoms): 7 s on 4 vCPUs (Intel Xeon).", "Our DFT code, r²SCAN single point, 2 runs (11 atoms): 19 s (200 k-points, light settings) and 28 s (72 k-points, spin-polarised) on 4 vCPUs (Intel Xeon).", "Our DFT code, r²SCAN single point, 12 runs (11 atoms): from 7 s to 24 s (both of those: 200 k-points, spin-polarised, light settings) on 16 vCPUs (Intel Xeon), summing to 2.5 min.", "Our DFT code, r²SCAN relaxation, 2 runs (11 atoms): 12 s (240 k-points, 5 steps) and 26 s (600 k-points, 4 steps) on 16 vCPUs (Intel Xeon).", "Our DFT code, r²SCAN single point with band energies (11 atoms, 315 k-points, bands at 383 k-points): 13 s on 16 vCPUs (AMD EPYC).", "Our DFT code, r²SCAN single point with density of states (11 atoms, 135 k-points, 1,080-point k-mesh for the density of states): 12 s on 16 vCPUs (Intel Xeon).", "Our DFT code, r²SCAN+SOC single point with density of states (11 atoms, 135 k-points, 1,080-point k-mesh for the density of states): 40 s on 16 vCPUs (Intel Xeon).", "Together these used 72 vCPU-minutes."]}}